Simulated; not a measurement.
{"material": "amorphous Al₅₅Mg₂₁Si₁₈Ca₆ oxide", "family": "silicate glasses and oxynitrides", "design": {"base": "Al", "second": "Si", "second_percent": 18, "third": "Ca", "third_percent": 6, "fourth": "Mg", "fourth_percent": 21, "nitrogen": 0}, "nominal_atomic_percent": {"Al": 22.4, "Ca": 2.44, "Mg": 8.55, "O": 59.27, "Si": 7.33}, "method": "One cell of this glass, which learned potentials quenched from the melt and DFT then relaxed. One cell's values scatter about the glass's. Springs kept the hot anions from pairing. So fast a quench leaves more disorder than a real glass has, and the composition may really crystallise or unmix. VASP then calculated the cells in r²SCAN+rVV10 at one k-point, without spin. A cell counts as relaxed if no force is over 0.15 eV/Å. A learned potential proposes how the ions follow a strain or a field, and directions in which it slides are pinned. That can leave one cell's modulus a fifth too high. The moduli are Voigt's averages, an upper bound. Neighbours are counted within 1.32 times the cation's usual distance to its three nearest anions, and their means are over the cations. The mean bond length averages each kind of bond's median. The formation energy is from the elements' crystals and molecules, whose runs had their own cutoff and k-meshes, with no correction. The electrons' responses are plain r²SCAN's. The spectrum is of independent electrons on a finer mesh, with the empty bands raised by HSE06's shift. Tauc's line is fitted where α is 30,000 to 200,000 per cm, and no gap is given where it ends well below the cells' lowest transitions. The index is at 633 nm, from ε∞ in a finite field, with that spectrum's dispersion.", "check_against_measurements": {"summary": "Against measurements on dense films and bulk glasses of oxides and oxynitrides, this method's mean error, and its root-mean-square error in a change, were: density 1% low and 5% (45 cases); Young's modulus 18% low and 21% (29 cases); index 1% high and 3% (34 cases); dielectric constant κ 3% low and 37% (76 cases); Tauc gap 13% low and 23% (31 cases, and 1 with no value). Over amorphous materials of all sorts, they were 1% high and 2% for 50 bond lengths, and 1% high and 13% for 53 coordination numbers. No formation energy or thermal conductivity was compared.", "properties": {"density": {"bar": "met", "least_change_taken_as_resolved": "12%"}, "Young's modulus": {"bar": "missed, with an error in a change of 21% (23% among films), against a bar of 11% and 64% for predicting no change", "least_change_taken_as_resolved": "26%"}, "refractive index": {"bar": "missed, with an error in a change of 4.1% among films, against a bar of 3.5% and 19% for predicting no change", "least_change_taken_as_resolved": "7%"}, "dielectric constant κ": {"bar": "missed, with an error in a change of 37% (45% among films), against a bar of 15% and 90% for predicting no change", "least_change_taken_as_resolved": "45%"}, "Tauc gap": {"bar": "missed, with an error in a change of 23%, against a bar of 9% and 39% for predicting no change", "least_change_taken_as_resolved": "26%"}, "mean bond length": {"bar": "missed, with an error in a change of 2.7% among films, against a bar of 2% and 22% for predicting no change", "least_change_taken_as_resolved": "4%"}, "mean coordination number": {"bar": "missed, with an error in a change of 13% (15% among films), against a bar of 10% and 69% for predicting no change", "least_change_taken_as_resolved": "17%"}}}, "atoms_in_the_cell": {"Al": 22, "Ca": 3, "Mg": 9, "O": 59, "Si": 7}, "density_g_per_cm3": 2.965, "youngs_modulus_gpa": 120.496, "mean_coordination": 4.537, "mean_bond_length_angstrom": 1.89, "formation_energy_ev_per_atom": -3.145, "static_dielectric_constant": 8.268, "refractive_index": 1.646, "tauc_gap_ev": 5.461, "bulk_modulus_gpa": 95.122, "shear_modulus_gpa": 46.745, "electronic_dielectric_constant": 2.669, "hse06_gap_between_levels_at_gamma_ev": 5.437, "failures": [], "structure_from_the_learned_potential": {"cubic_cell_side_angstrom": 10.525, "positions_angstrom": {"Al": [[8.207, 8.876, 2.657], [7.286, 7.471, 8.067], [6.533, 10.069, 6.623], [4.605, 8.732, 8.679], [2.191, 6.886, 4.468], [9.878, 1.061, 9.305], [0.692, 1.784, 1.954], [3.632, 5.635, 0.108], [5.137, 9.983, 3.835], [1.321, 4.87, 2.389], [4.266, 3.09, 9.017], [8.28, 8.01, 5.662], [8.264, 2.129, 0.782], [6.98, 1.148, 2.751], [3.188, 6.573, 7.468], [0.574, 7.854, 2.101], [0.325, 9.664, 4.25], [9.262, 3.287, 3.8], [2.342, 1.283, 4.456], [7.397, 3.243, 9.06], [3.055, 9.162, 5.747], [2.409, 1.012, 10.306]], "Ca": [[5.986, 0.705, 9.672], [9.085, 5.675, 0.698], [6.469, 4.382, 6.226]], "Mg": [[6.038, 4.575, 1.061], [4.428, 5.595, 3.059], [1.284, 1.959, 7.505], [5.878, 7.799, 0.636], [5.333, 7.141, 5.615], [1.196, 6.899, 9.943], [3.257, 3.796, 6.261], [0.403, 9.6, 7.716], [1.487, 3.79, 9.902]], "O": [[7.17, 6.689, 6.483], [2.473, 10.444, 1.127], [3.08, 2.362, 3.291], [5.878, 2.958, 8.278], [4.65, 4.293, 10.201], [2.225, 7.896, 1.205], [2.728, 3.496, 8.234], [7.399, 0.995, 6.247], [7.999, 7.533, 3.897], [0.618, 7.63, 8.142], [9.414, 9.801, 9.445], [8.448, 7.251, 9.343], [4.747, 6.336, 1.252], [4.779, 3.326, 5.137], [7.288, 5.957, 1.948], [7.017, 9.996, 3.2], [0.023, 5.191, 9.599], [5.955, 5.94, 4.22], [2.976, 6.448, 9.198], [9.923, 0.787, 7.318], [8.332, 4.769, 4.163], [3.939, 1.493, 9.65], [10.505, 2.918, 8.666], [3.585, 10.495, 4.729], [2.077, 2.272, 5.84], [1.361, 9.664, 5.89], [1.831, 6.451, 6.199], [3.49, 8.359, 7.362], [2.11, 5.06, 0.8], [4.511, 9.11, 2.378], [9.899, 1.442, 0.712], [5.833, 7.52, 9.025], [5.471, 1.323, 3.582], [0.93, 0.721, 3.471], [5.421, 10.071, 7.937], [4.321, 9.051, 10.395], [5.179, 3.801, 2.586], [10.449, 5.137, 7.023], [7.793, 8.616, 0.904], [0.11, 6.133, 2.331], [1.736, 2.364, 0.654], [7.676, 3.784, 0.23], [10.28, 7.798, 0.439], [7.814, 8.939, 7.149], [3.643, 7.738, 4.826], [9.911, 9.15, 2.67], [1.261, 8.158, 3.755], [9.407, 2.28, 5.202], [2.524, 5.424, 3.586], [0.252, 3.421, 2.762], [9.898, 7.429, 5.833], [8.273, 2.338, 2.683], [5.812, 9.14, 5.313], [1.224, 0.579, 9.017], [8.289, 4.367, 8.101], [8.165, 1.706, 9.404], [4.372, 5.588, 6.694], [6.81, 1.174, 1.053], [9.266, 10.018, 5.105]], "Si": [[4.597, 2.742, 3.644], [7.427, 5.973, 3.549], [8.997, 0.913, 5.963], [8.999, 8.497, 10.252], [0.329, 6.701, 6.854], [3.338, 9.107, 1.236], [9.893, 4.393, 8.335]]}}, "structure_relaxed_by_dft": {"cubic_cell_side_angstrom": 10.51, "positions_angstrom": {"Al": [[8.193, 8.869, 2.645], [7.28, 7.463, 8.047], [6.514, 10.073, 6.624], [4.581, 8.735, 8.671], [2.197, 6.87, 4.465], [9.867, 1.056, 9.291], [0.699, 1.767, 1.951], [3.63, 5.627, 0.108], [5.136, 9.975, 3.835], [1.329, 4.85, 2.387], [4.262, 3.077, 9.009], [8.278, 8.059, 5.641], [8.255, 2.129, 0.774], [6.965, 1.156, 2.744], [3.189, 6.562, 7.456], [0.571, 7.837, 2.105], [0.32, 9.64, 4.247], [9.259, 3.286, 3.792], [2.337, 1.275, 4.453], [7.38, 3.23, 9.032], [3.039, 9.153, 5.75], [2.406, 1.007, 10.299]], "Ca": [[5.981, 0.695, 9.667], [9.086, 5.653, 0.714], [6.46, 4.388, 6.202]], "Mg": [[6.038, 4.565, 1.058], [4.432, 5.597, 3.053], [1.279, 1.945, 7.484], [5.875, 7.786, 0.612], [5.343, 7.144, 5.606], [1.195, 6.888, 9.933], [3.256, 3.791, 6.256], [0.389, 9.574, 7.711], [1.488, 3.782, 9.881]], "O": [[7.17, 6.701, 6.458], [2.441, 10.426, 1.136], [3.069, 2.35, 3.278], [5.862, 2.941, 8.255], [4.654, 4.288, 10.185], [2.21, 7.875, 1.2], [2.725, 3.485, 8.226], [7.383, 1.011, 6.241], [7.989, 7.535, 3.886], [0.612, 7.617, 8.143], [9.413, 9.777, 9.427], [8.435, 7.224, 9.326], [4.745, 6.335, 1.246], [4.77, 3.321, 5.132], [7.284, 5.948, 1.941], [7.001, 9.987, 3.18], [0.018, 5.178, 9.589], [5.954, 5.933, 4.216], [2.969, 6.429, 9.182], [9.908, 0.78, 7.306], [8.332, 4.764, 4.161], [3.94, 1.485, 9.657], [10.49, 2.903, 8.653], [3.586, 10.485, 4.738], [2.075, 2.276, 5.828], [1.346, 9.662, 5.885], [1.834, 6.45, 6.194], [3.47, 8.351, 7.359], [2.11, 5.049, 0.795], [4.487, 9.106, 2.391], [9.886, 1.436, 0.71], [5.823, 7.534, 9.003], [5.46, 1.323, 3.583], [0.927, 0.709, 3.47], [5.389, 10.073, 7.924], [4.292, 9.035, 10.385], [5.174, 3.801, 2.581], [10.449, 5.124, 7.012], [7.778, 8.61, 0.892], [0.116, 6.113, 2.34], [1.733, 2.365, 0.651], [7.671, 3.782, 0.213], [10.257, 7.771, 0.45], [7.799, 8.949, 7.159], [3.643, 7.731, 4.835], [9.899, 9.135, 2.667], [1.268, 8.145, 3.754], [9.408, 2.264, 5.184], [2.531, 5.411, 3.581], [0.256, 3.407, 2.754], [9.88, 7.427, 5.826], [8.258, 2.349, 2.674], [5.83, 9.132, 5.303], [1.226, 0.575, 9.008], [8.273, 4.35, 8.069], [8.153, 1.697, 9.387], [4.378, 5.582, 6.681], [6.79, 1.196, 1.049], [9.232, 9.976, 5.109]], "Si": [[4.586, 2.739, 3.636], [7.429, 5.975, 3.546], [8.979, 0.91, 5.957], [8.987, 8.473, 10.233], [0.326, 6.695, 6.845], [3.319, 9.09, 1.246], [9.876, 4.382, 8.318]]}}, "run_times": ["melt and quench on the learned potential PET-MAD-S 1.6 (with VASP's single points, to correct its pressure), 6 runs (96 to 100 atoms): 5,513 to 8,410 s each on 4 vCPUs (AMD EPYC).", "r²SCAN+rVV10 relaxation in VASP, 6 runs (96 to 100 atoms): 219 to 503 s each on 16 vCPUs (AMD EPYC, Intel Xeon).", "r²SCAN response to a field in VASP, 4 runs (98 to 100 atoms): 443 to 1,560 s each on 16 vCPUs (AMD EPYC, Intel Xeon).", "r²SCAN+rVV10 force constants in VASP, 4 runs (98 to 100 atoms): 404 to 913 s each on 16 vCPUs (AMD EPYC, Intel Xeon).", "r²SCAN+rVV10 elastic constants in VASP, 6 runs (96 to 100 atoms): 711 to 1,433 s each on 16 vCPUs (AMD EPYC, Intel Xeon).", "HSE06 levels in VASP, 4 runs (98 to 100 atoms): 117 to 207 s each on 16 vCPUs (AMD EPYC).", "r²SCAN optical spectrum in VASP, 4 runs (98 to 100 atoms): 479 to 737 s each on 16 vCPUs (AMD EPYC)."]}